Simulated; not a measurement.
{"formula": "Mg2Ni", "space_group": "I4/mcm", "property": "core-level shift in X-ray photoemission", "of": {"line": "Ni 2p", "reference": "NiAl, in space group 221"}, "method": {"name": "r²SCAN without spin–orbit coupling, with a core electron lifted to the Fermi level on one atom in a supercell of 24 atoms, and the valence electrons relaxed (ΔSCF). Our own script subtracts the reference crystal's result", "program": "VASP 6.6.1", "known_error": "In our tests on 43 lines of metals it missed the measured shifts by 0.3 eV on average, and Pd's and Pt's in intermetallics were about 0.6 too high."}, "notes": ["A positive shift is a higher binding energy than the reference's. The initial-state part is from the level's depth in the ground state, and the screening part is positive where the hole is screened less well than in the reference. Satellites, vibrations and surfaces are left out.", "The level's depth is from the crystal's own cell, and the screening part from two runs of the supercell with the same settings, with the hole and without. There the hole's atom is a species of its own, and the others may have softer PAW files.", "The reference was calculated at its measured structure."], "structure": {"cell": {"a": 6.174, "c": 5.288}, "sites": [["Mg", "8h", 0.1763, 0.6763, 0], ["Ni", "4a", 0, 0, 0.25]], "relaxed_in": "r²SCAN", "starting_structure": "a calculated one from the Alexandria database"}, "values": {"binding_energy_from_the_fermi_level_eV": 852.09, "binding_energy_shift_eV": -0.71, "initial_state_part_eV": -0.67, "screening_part_eV": -0.03, "counted_from": "the Fermi level", "reference_counted_from": "the Fermi level"}, "ground_state": {"method": "r²SCAN", "program": "our DFT code", "energy_above_hull_meV_per_atom": 0, "magnetic_order": "none"}, "run_times": {"this_property": ["VASP, r²SCAN ground state with its core levels, 2 runs: 33 s (2 atoms, 8,788 k-points) and 63 s (6 atoms, 864 k-points) on 16 vCPUs.", "VASP, r²SCAN ΔSCF core-level binding energy from a ground state and a core-hole run, 2 runs: 3.7 min (32 atoms, 4×4×4 k-mesh) and 6.2 min (24 atoms, 75 k-points) on 16 vCPUs (AMD EPYC).", "Together these used 3.1 vCPU-hours.", "Its runs, timed or not, include those on its reference."]}}